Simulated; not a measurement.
{"formula": "Cs2ZrTe3", "space_group": "Cmcm", "property": "relaxed structure and formation energy", "method": {"name": "r²SCAN+rVV10", "program": "dft"}, "notes": ["A learned potential took the relaxation's first steps, and DFT finished it. No distortion of lower symmetry was looked for, except any that an order of spins or orbitals brings, so the crystal may be unstable against one.", "The values with spin–orbit coupling rest on a further run, with no atom moved. All the others leave it out.", "The hull is built from a list of measured and predicted phases of these elements, in the same method. Most of those were relaxed by a learned potential and then loosely by DFT, which in a few left the potential's cell as it was.", "In our tests the cohesive energies of 22 transition metals missed by 0.4 eV per atom on average, and a compound carries its elements' errors in proportion.", "A label such as Te1 counts that element's sites, in the structure's order.", "The formation energy is relative to bcc Cs, ω-Zr (lower in r²SCAN+rVV10 than its usual form) and trigonal Te.", "Without spin–orbit coupling, a narrow gap in r²SCAN+rVV10 of a compound of Sb, Te, Hg or Tl can be too wide as well as too narrow."], "structure": {"cell": {"a": 13.583, "b": 10.217, "c": 7.634}, "sites": [["Cs", "8g", 0.1506, 0.1705, 0.25], ["Zr", "4c", 0, 0.582, 0.25], ["Te", "4c", 0, 0.8465, 0.25], ["Te", "8e", 0.3551, 0, 0]], "relaxed_in": "r²SCAN+rVV10", "before_relaxation": {"source": "a calculated one, made by putting other elements into a structure from the Materials Project or the Crystallography Open Database and relaxing it with the learned potential PET-OMat", "space_group": "Cmcm", "cell": {"a": 14.161, "b": 10.301, "c": 7.698}, "sites": [["Cs", "8g", 0.1535, 0.1651, 0.25], ["Zr", "4c", 0, 0.5829, 0.25], ["Te", "4c", 0, 0.846, 0.25], ["Te", "8e", 0.3603, 0, 0]]}}, "values": {"formation_energy_eV_per_atom": -1.268, "energy_above_hull_meV_per_atom": 0, "cohesive_energy_eV_per_atom": 3.78, "band_gap_eV": 0.98, "gap_is_direct": true, "least_direct_gap_eV": 0.98, "density_g_per_cm3": 4.64, "volume_Å3_per_atom": 44.14, "magnetic_order": "none", "formation_energy_with_spin_orbit_eV_per_atom": -1.263, "band_gap_with_spin_orbit_eV": 0.92, "least_direct_gap_with_spin_orbit_eV": 0.92, "dimensions_of_bonding": 3, "is_polar": false, "nearest_neighbours_Å": {"Zr–Te": 2.7, "Cs–Te": 3.79}, "neighbours": {"Cs": "7 Te at 3.79 to 4.33 Å and 1 Cs at 4.09 Å [1 more Te at 5.07 Å]", "Zr": "5 Te (1 at 2.70 and 4 at 2.87 Å) [ZrTe₅ square pyramid]", "Te1": "1 Zr at 2.70 Å and 6 Cs (2 at 3.89 and 4 at 4.33 Å)", "Te2": "2 Zr at 2.87 Å (93° apart) and 4 Cs (2 at 3.79 and 2 at 3.87 Å)"}, "lowest_mixture_of_other_formulas": [{"formula": "Cs4ZrTe4", "space_group": "P4_2/nmc", "share_of_atoms": 0.75, "formation_energy_eV_per_atom": -1.281, "structure_is_from": "Alexandria"}, {"formula": "ZrTe2", "space_group": "P-3m1", "share_of_atoms": 0.25, "formation_energy_eV_per_atom": -1.057, "structure_is_from": "the Materials Project"}], "energy_above_that_mixture_meV_per_atom": -43}, "notes_on_the_results": {"notes": ["Through its 5 Te, Zr shares edges with 2 Zr. That count leaves out Cs.", "Another structure of this formula, one built by analogy with a form of Rb₂ZrTe₃, in space group P2_1/c, lies 2 meV per atom below the crystal, which counts as a tie, and its volume is about 7% smaller.", "The relaxed crystal is itself among the listed phases, one built by analogy with a form of Cs₂ZrSe₃.", "No moments survive from a start with parallel spins.", "The band gap is direct, at the zone-boundary point k = (1, 0, 0). Here k is in the reciprocal axes of the conventional cell."], "on_the_method": {"known_error": "On compounds with a large volume per atom in our tests, it missed measured formation enthalpies by 0.06 eV per atom and volumes by 1.7% on average. Its competing phases and elements may have used any of our builds. Put on one zero, their energies agreed within 0.13 meV per atom in nine of ten, but about one magnetic run in fifty ended in another state."}}, "run_times": {"relaxation_and_ground_state": ["The learned potential PET-MAD, first guess at the structure, which DFT may not use (12 atoms): 10 s on 4 vCPUs (Intel Xeon).", "r²SCAN+rVV10 single point, 2 runs (12 atoms): 11 s (16 k-points) and 23 s (3×3×3 k-mesh, spin-polarised) on 4 vCPUs (Intel Xeon 6975P-C).", "r²SCAN+rVV10 relaxation, 2 runs (12 atoms): 57 s (3×3×3 k-mesh, 7 steps) and 95 s (105 k-points, 5 steps) on 4 vCPUs (Intel Xeon).", "r²SCAN+rVV10 single point with band energies, 2 runs (12 atoms, 3×3×3 k-mesh): 15 s (bands at 8 k-points) and 41 s (bands at 37 k-points) on 4 vCPUs (Intel Xeon).", "r²SCAN+rVV10+SOC single point with band energies (12 atoms, 16 k-points, bands at 9 k-points): 52 s on 4 vCPUs (Intel Xeon Platinum 8488C).", "Together these used 20 vCPU-minutes."]}}